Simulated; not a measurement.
{"formula": "C", "space_group": "Fd-3m", "property": "point defect", "of": {"defect": "Y on C's site"}, "method": {"name": "r²SCAN supercell at one k-point, searched from several starting structures in PBEsol, corrected for its size, and set against HSE06's band edges", "program": "VASP 6.6.1, with our DFT code for the band edges and the permittivity, and pydefect 0.10.1 for the correction", "known_error": "This sort of defect wasn't checked systematically, but donors' levels deeper than 0.1 eV were 0.4 eV from measured ones on average, and anion vacancies' 0.6 eV; formation energies were 0.5 eV off for Schottky and Frenkel pairs, nearly all in halides, and a like calculation of neutral oxygen vacancies was 0.8 eV off."}, "notes": ["Only the nearest neighbours are listed, so longer bonds may be left out.", "The remaining notes are on the crystal's structure and ground state.", "A real form can lie above another if it is made at high pressure or temperature. DFT can also misrank two forms, as r²SCAN puts rutile above anatase, and hcp Co above bcc.", "The gap in r²SCAN is typically 20 to 30% too narrow, by our tests."], "caution": "Some of these results are doubtful; see the notes after them.", "values": {"stable_charges": null, "transition_levels": null, "formation_energy_with_fermi_level_at_valence_band_top_eV": null, "formation_energy_with_fermi_level_in_mid_gap_eV": null}, "structure": {"origin_choice": 2, "cell": {"a": 3.56}, "sites": [["C", "8a", 0.125, 0.125, 0.125]], "relaxed_in": "r²SCAN", "starting_structure": "a measured one from the Crystallography Open Database"}, "ground_state": {"method": "r²SCAN", "program": "our DFT code", "energy_above_hull_meV_per_atom": 113, "magnetic_order": "none"}, "notes_on_the_results": {"notes": ["Charges from +3 to −1 were calculated, in a supercell of 128 atoms whose images lie 10.1 Å apart. There, at one mean-value k-point, away from Γ, VASP relaxed 17 defect structures with PBEsol, and then, with r²SCAN, the best at each charge that the defect held. A relaxation stops, often at its first step in the second functional, once it is predicted to gain under 4 meV more in the first or 8 meV in the second, and that gain is counted. One that runs out of steps may have up to 50 meV left. The size correction (after Kumagai and Oba) uses a static permittivity of 5.8.", "The band edges are HSE06's, by our DFT code, 5.3 eV apart. Aligned by the mean electrostatic potential, HSE06's valence-band top lies 0.60 eV below r²SCAN's, and its conduction-band bottom 0.38 eV above r²SCAN's, whose gap is 4.32 eV with the supercell's settings. Unless it is said below, a deep level stays put while those edges move, so its depth changes by that edge's shift.", "The defect's levels aren't settled, since at a charge of +1 a run didn't finish or didn't settle.", "The study goes on without counting those runs of the defect, so none of the numbers below is settled. As the Fermi level rises through the gap, the defect's charge goes from +2 to +1, then 0, then −1. (+2/+1) lies 0.32 eV above the valence-band top and 4.99 eV below the conduction-band bottom. (+1/0) lies 1.54 eV above the valence-band top and 3.76 eV below the conduction-band bottom. (0/−1) lies 2.93 eV above the valence-band top and 2.37 eV below the conduction-band bottom. A missing state could only deepen the acceptor level.", "At a charge of −1, it has 4 C at 1.94 to 2.00 Å, where C had 4 C at 1.54 Å. At a charge of 0, with one unpaired electron and 76% of the atoms' spin on one Y and two C, it has 4 C at 1.92 to 2.02 Å, where C had 4 C at 1.54 Å, and lies 0.3 Å off the site. At a charge of +1, it has 5 C at 1.89 to 2.30 Å, where C had 4 C at 1.54 Å, and lies 0.4 Å off the site. At a charge of +2, with one unpaired electron and 69% of the atoms' spin on two C and one Y, it has 4 C at 1.91 to 2.07 Å, where C had 4 C at 1.54 Å, and lies 0.3 Å off the site.", "Formation energy, not settled: 18.03 eV with the Fermi level in mid-gap (16.17 eV at the valence-band top and 15.66 eV at the conduction-band bottom), under the conditions of growth that favour the defect most, with chemical potentials, counted from the elements at 0 K, of −1.24 eV for Y and 0.00 eV for C, in equilibrium with elemental C and solid Y₄C₇ from the Materials Project. These energies put the crystal 113 meV per atom above its competing phases of other formulas, so it is taken as level with them, which narrows the chemical potentials' range or fixes them.", "At a charge of −1 the defect can capture a hole from the valence-band top, which frees 2.93 eV. Its luminescence isn't settled, since its levels aren't, so these numbers are only for information. The atoms then move, by 2.0 amu^½ Å in mass-weighted distance, and give 0.38 eV to phonons, so the emission peaks at 2.55 eV. By the forces that set off that motion, the phonons' mean energy is 74 meV, and so the Huang–Rhys factor is 5.2. That makes the band 0.40 eV wide at half its height in the cold, and 0.42 eV at 300 K. The two states' parabolas cross 4.3 eV up, which is the classical barrier to capture without light. Any error in HSE06's gap passes into these energies.", "At a charge of +1 at least one starting structure didn't settle, or rearranged the whole cell, and is left out.", "No functional gave this defect settled charges or levels, so there are none to compare.", "Across a series of dopants on C's site in this crystal, r²SCAN, HSE06 and DD-RSH-CAM agree on the trend of the levels that all three give as values. Among 16 dopants, 226 pairs of those levels have the same charges and lie at least 5% of the gap apart in some functional, and all three put 226 of these pairs in the same order. That leaves out any level that one of them doesn't settle, on which they may agree less. On whether a dopant can turn positive, negative, both or neither anywhere in the gap, they agree for 14 of the 15 whose stable charges all three give.", "The remaining notes are on the crystal's structure and ground state.", "Another structure of this formula, a measured one (COD 1200018) in space group R-3m, whose strongest bonds, judged by their lengths, form layers, lies 113 meV per atom below the crystal."]}, "run_times": {"this_property": ["Our DFT code, r²SCAN single point (2 atoms, 9×9×9 k-mesh): 3 s on 4 vCPUs (AMD EPYC).", "Our DFT code, HSE06 single point with band energies (2 atoms, 432 k-points, bands at 2 k-points): 3 s on 16 vCPUs (Intel Xeon).", "Our DFT code, r²SCAN single point with band energies (2 atoms, 12×12×12 k-mesh, bands at 4 k-points): 2 s on 4 vCPUs (AMD EPYC).", "Our DFT code, r²SCAN DFPT Γ-point phonons, permittivity and Born charges with their ground state (2 atoms, 9×9×9 k-mesh, further k-points of its own for the field's response): 4 s on 4 vCPUs (AMD EPYC).", "pydefect, finite-size charge corrections, 19 runs: 1 to 3 s each on 4 vCPUs (AMD EPYC), summing to 43 s.", "Its runs, timed or not, include those on the perfect crystal, and any on an element, but not those behind its hull of competing phases."]}}